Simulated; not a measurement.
{"material": "amorphous Ta₇₈Ti₂₂ oxide", "family": "optical oxide films and glasses", "design": {"base": "Ta", "second": "Ti", "second_percent": 22, "third": null, "third_percent": 0, "fourth": null, "fourth_percent": 0}, "nominal_atomic_percent": {"O": 70.5, "Ta": 23.01, "Ti": 6.49}, "method": "One cell of this glass, which learned potentials quenched from the melt and DFT then relaxed. One cell's values scatter about the glass's. Springs kept the hot anions from pairing. So fast a quench leaves more disorder than a real glass has, and the composition may really crystallise or unmix. VASP then calculated the cells in r²SCAN+rVV10 at one k-point, without spin. A cell counts as relaxed if no force is over 0.15 eV/Å. A learned potential proposes how the ions follow a strain or a field, and directions in which it slides are pinned. That can leave one cell's modulus a fifth too high. The moduli are Voigt's averages, an upper bound. Neighbours are counted within 1.32 times the cation's usual distance to its three nearest anions, and their means are over the cations. The mean bond length averages each kind of bond's median. The formation energy is from the elements' crystals and molecules, whose runs had their own cutoff and k-meshes, with no correction. The electrons' responses are plain r²SCAN's. The spectrum is of independent electrons on a finer mesh, with the empty bands raised by HSE06's shift. Tauc's line is fitted where α is 30,000 to 200,000 per cm, and no gap is given where it ends well below the cells' lowest transitions. The index is at 633 nm, from ε∞ in a finite field, with that spectrum's dispersion.", "check_against_measurements": {"summary": "Against measurements on dense films and bulk glasses of oxides and oxynitrides, this method's mean error, and its root-mean-square error in a change, were: density 1% low and 5% (45 cases); Young's modulus 18% low and 21% (29 cases); index 1% high and 3% (34 cases); dielectric constant κ 3% low and 37% (76 cases); Tauc gap 13% low and 23% (31 cases, and 1 with no value). Over amorphous materials of all sorts, they were 1% high and 2% for 50 bond lengths, and 1% high and 13% for 53 coordination numbers. No formation energy or thermal conductivity was compared.", "properties": {"density": {"bar": "met", "least_change_taken_as_resolved": "12%"}, "Young's modulus": {"bar": "missed, with an error in a change of 21% (23% among films), against a bar of 11% and 64% for predicting no change", "least_change_taken_as_resolved": "26%"}, "refractive index": {"bar": "missed, with an error in a change of 4.1% among films, against a bar of 3.5% and 19% for predicting no change", "least_change_taken_as_resolved": "7%"}, "dielectric constant κ": {"bar": "missed, with an error in a change of 37% (45% among films), against a bar of 15% and 90% for predicting no change", "least_change_taken_as_resolved": "57%"}, "Tauc gap": {"bar": "missed, with an error in a change of 23%, against a bar of 9% and 39% for predicting no change", "least_change_taken_as_resolved": "26%"}, "mean bond length": {"bar": "missed, with an error in a change of 2.7% among films, against a bar of 2% and 22% for predicting no change", "least_change_taken_as_resolved": "4%"}, "mean coordination number": {"bar": "missed, with an error in a change of 13% (15% among films), against a bar of 10% and 69% for predicting no change", "least_change_taken_as_resolved": "17%"}}}, "atoms_in_the_cell": {"O": 69, "Ta": 22, "Ti": 7}, "density_g_per_cm3": 7.2, "youngs_modulus_gpa": 110.751, "mean_coordination": 5.828, "mean_bond_length_angstrom": 1.967, "formation_energy_ev_per_atom": -3.082, "static_dielectric_constant": 24.535, "refractive_index": 2.241, "tauc_gap_ev": 4.152, "bulk_modulus_gpa": 90.768, "shear_modulus_gpa": 42.707, "electronic_dielectric_constant": 4.783, "hse06_gap_between_levels_at_gamma_ev": 3.884, "failures": [], "structure_from_the_learned_potential": {"cubic_cell_side_angstrom": 10.866, "positions_angstrom": {"O": [[6.282, 1.274, 3.23], [3.002, 5.731, 5.07], [7.072, 5.812, 3.351], [3.798, 8.679, 3.311], [1.576, 2.041, 10.658], [6.841, 7.871, 6.817], [1.404, 9.3, 4.339], [3.004, 3.377, 5.91], [10.25, 7.763, 3.122], [3.14, 8.865, 6.366], [9.313, 1.763, 2.851], [2.505, 0.51, 5.626], [4.887, 3.695, 7.953], [8.375, 6.055, 5.567], [0.261, 4.511, 5.398], [3.141, 0.359, 2.814], [2.714, 9.71, 9.085], [4.554, 10.657, 7.583], [4.701, 3.266, 1.587], [9.68, 8.572, 5.819], [6.424, 2.795, 10.339], [1.178, 7.273, 5.839], [5.132, 8.756, 0.443], [1.657, 1.25, 8.222], [5.655, 5.328, 5.893], [5.014, 0.555, 0.92], [9.053, 6.18, 1.322], [8.749, 10.164, 3.405], [8.787, 9.468, 0.878], [4.629, 6.161, 1.152], [6.793, 1.733, 7.924], [7.578, 0.676, 1.005], [7.576, 3.493, 1.794], [1.829, 6.944, 3.099], [7.849, 4.189, 7.545], [1.205, 2.324, 3.952], [8.037, 10.169, 7.524], [3.098, 5.874, 7.882], [8.773, 3.793, 4.411], [4.166, 1.567, 9.469], [10.635, 0.36, 4.923], [3.075, 7.182, 10.131], [6.172, 9.703, 2.4], [1.695, 5.528, 0.702], [2.613, 4.39, 2.882], [5.634, 5.669, 9.498], [4.788, 7.569, 5.303], [1.486, 4.001, 8.532], [5.331, 8.289, 8.578], [10.525, 4.904, 2.736], [10.683, 5.572, 9.862], [3.279, 4.275, 10.236], [7.198, 8.438, 4.307], [5.694, 10.13, 5.458], [2.574, 9.319, 0.941], [9.175, 7.821, 8.644], [9.625, 1.185, 8.595], [0.282, 10.612, 2.496], [10.234, 5.847, 7.313], [7.984, 0.868, 5.31], [0.708, 9.598, 7.297], [8.043, 5.115, 9.89], [10.07, 1.469, 0.292], [0.299, 10.118, 10.122], [7.363, 7.824, 10.322], [9.556, 2.538, 6.428], [6.678, 10.252, 9.647], [1.082, 7.446, 8.759], [0.228, 7.687, 0.443]], "Ta": [[0.384, 6.501, 2.001], [2.799, 7.682, 4.673], [2.323, 10.447, 7.341], [6.532, 4.077, 8.992], [7.409, 8.661, 8.479], [9.093, 6.508, 10.309], [6.887, 10.442, 4.087], [1.662, 0.463, 3.949], [1.823, 4.041, 4.579], [4.164, 9.835, 1.862], [6.729, 6.8, 5.012], [10.819, 7.661, 7.131], [3.538, 4.734, 1.27], [1.623, 8.758, 10.306], [10.286, 9.266, 4.203], [8.488, 4.746, 2.733], [6.148, 2.014, 1.454], [1.738, 5.645, 9.487], [9.273, 4.545, 6.296], [4.03, 4.841, 6.671], [9.516, 0.306, 1.616], [2.616, 2.62, 9.32]], "Ti": [[0.151, 0.987, 9.69], [4.922, 7.248, 10.204], [8.377, 1.112, 7.294], [7.012, 9.698, 0.612], [9.441, 1.798, 4.658], [5.555, 0.667, 8.798], [5.005, 8.875, 6.683]]}}, "structure_relaxed_by_dft": {"cubic_cell_side_angstrom": 10.772, "positions_angstrom": {"O": [[6.245, 1.273, 3.205], [2.965, 5.653, 5.048], [6.924, 5.709, 3.308], [3.775, 8.652, 3.346], [1.597, 2.193, 10.461], [6.791, 7.74, 6.785], [1.403, 9.198, 4.283], [2.95, 3.311, 5.848], [10.172, 7.603, 3.155], [3.087, 8.8, 6.339], [9.294, 1.62, 2.786], [2.537, 0.515, 5.544], [4.63, 3.526, 7.957], [8.348, 5.995, 5.433], [0.256, 4.571, 5.351], [3.118, 0.443, 2.734], [2.574, 9.77, 9.093], [4.48, 10.583, 7.545], [4.688, 3.194, 1.526], [9.522, 8.509, 5.812], [6.365, 2.663, 10.201], [1.141, 7.221, 5.807], [5.061, 8.676, 0.451], [1.657, 1.344, 8.044], [5.637, 5.242, 5.962], [5.068, 0.477, 0.862], [8.947, 6.123, 1.327], [8.701, 10.002, 3.238], [8.688, 9.28, 0.752], [4.664, 6.088, 1.112], [6.74, 1.773, 7.819], [7.589, 0.623, 0.995], [7.555, 3.427, 1.725], [1.855, 6.833, 3.069], [7.734, 4.163, 7.429], [0.98, 2.277, 4.001], [7.895, 10.103, 7.43], [3.157, 5.977, 7.832], [8.703, 3.716, 4.351], [4.089, 1.461, 9.488], [10.565, 0.266, 4.902], [3.03, 7.191, 10.094], [6.136, 9.596, 2.417], [1.709, 5.478, 0.71], [2.624, 4.243, 2.857], [5.562, 5.574, 9.307], [4.733, 7.463, 5.282], [1.563, 4.092, 8.318], [5.239, 8.241, 8.493], [10.446, 4.79, 2.69], [10.592, 5.516, 9.823], [3.274, 4.292, 10.121], [7.174, 8.365, 4.304], [5.644, 10.059, 5.408], [2.536, 9.186, 1.027], [9.104, 7.806, 8.642], [9.579, 1.115, 8.498], [0.325, 10.464, 2.454], [10.09, 5.819, 7.324], [8.042, 0.841, 5.213], [0.663, 9.555, 7.266], [7.947, 4.976, 9.808], [9.914, 1.65, 0.296], [0.231, 10.216, 10.431], [7.172, 7.645, 10.204], [9.531, 2.534, 6.38], [6.6, 10.158, 9.569], [1.055, 7.448, 8.728], [0.179, 7.634, 0.457]], "Ta": [[0.377, 6.408, 1.981], [2.763, 7.613, 4.647], [2.295, 10.413, 7.287], [6.446, 3.971, 8.845], [7.324, 8.59, 8.404], [8.959, 6.414, 10.214], [6.891, 10.403, 4.081], [1.648, 0.433, 3.906], [1.789, 3.985, 4.534], [4.144, 9.771, 1.875], [6.671, 6.727, 4.965], [10.692, 7.638, 7.1], [3.536, 4.679, 1.242], [1.552, 8.745, 10.297], [10.165, 9.158, 4.18], [8.401, 4.697, 2.701], [6.158, 1.985, 1.41], [1.742, 5.655, 9.407], [9.226, 4.507, 6.237], [3.96, 4.827, 6.634], [9.535, 0.164, 1.426], [2.701, 2.67, 9.074]], "Ti": [[0.158, 1.136, 9.699], [4.905, 7.164, 10.11], [8.348, 1.134, 7.182], [6.889, 9.607, 0.626], [9.559, 1.838, 4.504], [5.519, 0.702, 8.746], [4.939, 8.81, 6.634]]}}, "run_times": ["melt and quench on the learned potential PET-MAD-S 1.6 (with VASP's single points, to correct its pressure), 6 runs (98 to 102 atoms): 6,403 to 8,460 s each on 4 vCPUs (AMD EPYC).", "r²SCAN+rVV10 relaxation in VASP, 6 runs (98 to 102 atoms): 501 to 2,742 s each on 16 vCPUs (AMD EPYC, Intel Xeon).", "r²SCAN response to a field in VASP, 4 runs (98 to 102 atoms): 2,370 to 4,110 s each on 16 vCPUs (AMD EPYC).", "r²SCAN+rVV10 force constants in VASP, 4 runs (98 to 102 atoms): 548 to 1,219 s each on 16 vCPUs (AMD EPYC, Intel Xeon).", "r²SCAN+rVV10 elastic constants in VASP, 6 runs (98 to 102 atoms): 1,001 to 1,801 s each on 16 vCPUs (AMD EPYC, Intel Xeon).", "HSE06 levels in VASP, 4 runs (98 to 102 atoms): 309 to 574 s each on 16 vCPUs (AMD EPYC).", "r²SCAN optical spectrum in VASP, 4 runs (98 to 102 atoms): 766 to 1,005 s each on 16 vCPUs (AMD EPYC)."]}